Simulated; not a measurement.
{"film": "amorphous In–Ga–Zn oxide (In:Ga:Zn = 5:1:6)", "defect": "one Cl in place of an O", "series": "Cl atoms in place of O in amorphous In–Ga–Zn oxide (In:Ga:Zn = 5:1:6), from site to site", "method": "Plane-wave PAW DFT in our DFT code, at the one k-point (¼, ¼, ¼) and at the film's own fixed lattice. r²SCAN found the structures, with the middle of a smooth cutoff at 330 eV in the searches and then at 540 eV. HSE06, DD-PBE0 and HISS are single points at those structures, at 510 eV. DD-PBE0 has 1/ε∞ = 0.256 of exact exchange, by the film's calculated ε∞, and HISS is a double range-separated hybrid. An even number of electrons was relaxed without spin, and then tested for a lower magnetic state in r²SCAN, but not in the hybrids. \"HSE06, relaxed\" is no single point, but has each structure converged again in HSE06. At each charge DFT relaxed starting structures about the site. Where a first round of those gave a form of the wanted sort, with an even number of electrons, a learned potential proposed more. The lowest form of that sort was taken, which needn't be the lowest in the cell. Where hops were searched, it then settled, step by step, into any lower minimum that it reaches with its charge kept, either over less than 0.2 eV or, if that minimum is no hop away, by a way no higher than its lowest hop. The film wasn't annealed about it. At +1 it's the ion Cl⁻ at the chosen O's site, or within 2.5 Å of it. At −1, r²SCAN searched for a form that traps two further electrons on metals, of which one lies within 4.2 Å of that site or of the ion. Where there is none, or the level (+1/−1) lies over the conduction edge, it's a shallow donor as far as this search shows, and any such trap is at most metastable. Its starts had the ion at or beside its site, so that form and level are for an ion that has had no time to diffuse away. Parting into a neutral vacancy and a distant ion is often lower, and is estimated apart, where both were calculated. That adds the vacancy's formation energy to that of the added ion that is its cell's lowest in r²SCAN, with no interaction or barrier. Charge 0 wasn't searched, since all three traps of one electron that we tested gave it to the band in a larger cell. A formation energy has the Fermi level at the same method's conduction edge, counts Cl from ½Cl₂ and O from ½O₂ at rest, and has Kumagai and Oba's correction for a charge's images. A level (q/q′) is the Fermi level at which those charges' lowest forms tie. Unless they say otherwise, levels are counted from the same method's conduction edge in the perfect cell, with its atoms at rest, so a positive one is in the band. The valence edge is that cell's highest filled level, and a level under it means that the holes would rather be in the band. Two charges' forms may lie at different places, and what is calculated from both then includes the energy of that move. The edges are from a 2×2×2 mesh through Γ. Electrons that spread over more than a quarter of the atoms are the band's, and give no value. Atoms' charges and spins, lengths and harmonic wavenumbers are r²SCAN's, the last with all but the defect's own atoms held. A free energy adds the ideal gases, those atoms' modes and an O₂'s spin states, less the chosen O's three modes for each O of the film that those atoms include or replace, and no other change in the film's vibrations or edges. To see whether the glass itself had relaxed, each of r²SCAN's forms was undone and relaxed, which can miss a gain. A form one hop away wasn't, and may include one. It's the end of a hop that was recorded, and others may end lower. In, Ga and Zn count as bonded to O, F or N within 2.65, 2.35 and 2.5 Å, and to Cl within 0.35 more. Two anions are bonded within 2.1 Å, or 2.3 with Cl. A metal's count of O leaves out an added O₂. Its bond to O is broken or made if it passes that length by 0.15 Å on both sides. Coordinates are in Å from the middle of the defect's anions, or from the O that has most of a lone hole, as are a form's distances to the chosen site and to other forms. The film's change leaves out any atom that is added or taken out, with its bonds.", "film's_making": "The film is modelled by 7 cubic, periodic and stoichiometric cells of 162 atoms, with no surface and no hydrogen of their own. A learned potential cooled each from a melt, at 10 K/ps from 1,900 to 700 K, at no pressure. 1 more of this film's cells was dropped for beginning to crystallise. r²SCAN relaxed the cells to zero pressure, though a cube keeps a shear stress of about 1 GPa, and aged them: it put a vacancy (neutral, and +2) or a proton at each O, or a hydride beside each metal atom, relaxed, undid that and relaxed again, and kept any form that was over 0.04 eV lower with no O–O or metal–metal bond. A wider search can still find lower ones. A sputtered or ALD film isn't made so, and its structure may differ.", "known_errors": "At 30 sites of ten such defects in three compositions, r²SCAN's search was repeated with up to twice the starts and other random shakes. Of their 55 forms, 51 kept their energy within 0.05 eV. The other four differed by 0.3 to 0.5 eV (20 to 35% of r²SCAN's mean gap), two each way, so a search can miss a lower form. The two that fell were among the five traps beside F or Cl, so the level (+1/−1) may well be too high, there by 0.15 eV. In cells four times as large, relaxed again in r²SCAN at the lower cutoff and with no new search, 55 formation energies moved by 0.13 eV, and 39 levels by 0.12 (root mean squares; both about 9% of that gap). Those of charged added O, of two holes and of two trapped electrons moved by up to 0.5. At the same structures, 16 r²SCAN levels differed in VASP by 0.04 eV, and 47 formation energies by 0.08 (root mean squares; 3 and 6% of that gap). At 15 sites this defect's formation energy at +1 was higher there, by 0.13 eV (9%) on average, for a reason that we haven't traced. From each method's conduction edge, 27 two-electron levels of added O, and of N, F or Cl in an O's place, lay on average 0.60 eV higher in r²SCAN than in the RPA with G₀W₀'s edge, and 0.42 higher in HSE06 (20 and 14% of G₀W₀'s gap). DD-PBE0's and HISS's differed from the RPA's by 2 and 4% of it (root mean squares).", "lab_check": "No energy or level of this defect in an amorphous film was compared with a measurement, so those and their trends with composition are unchecked. In crystals, the enthalpies of making ZnCl₂, GaCl₃ and InCl₃ from their metals' oxides and Cl₂, with O₂ given off, were compared with measured ones, at 298 K and with r²SCAN's harmonic modes. HSE06's were 0.06 eV off for each Cl (a root mean square; 25% of these small enthalpies), within our bar of 0.2 eV, r²SCAN's 28%, DD-PBE0's 24% and HISS's 9%. HSE06's changes between metals were off by 12% of the measured changes, within our bar of 50%. None has dispersion, which would lower these open crystals, so errors may cancel there. HSE06's gap of amorphous InGaZnO₄ is 21% under measured ones, and DD-PBE0's and HISS's are 8 to 9% over.", "cell": {"atoms": "In30 Ga6 Zn36 O90", "side_Å": 12.66, "film's_density_g/cm³": 6.14}, "site": "cell 1, site 137 (InZn3), an O that was chosen at random, apart from its cell's others", "that_O_in_the_perfect_film": {"its_metals_(and_how_many_O_each_has)": "Zn at 1.94 Å (5 O), Zn at 1.97 Å (4 O), Zn at 2.03 Å (5 O), In at 2.10 Å (6 O)", "Bader_charge_e": -1.29, "electron's_potential_energy_over_the_mean_at_O_eV": 0.37, "atoms_within_3.5_Å_of_it_xyz": "O 0.00 0.00 0.00; Zn 1.28 1.14 0.91; Zn 1.27 -1.50 0.12; Zn -1.57 0.24 1.27; In -0.51 0.81 -1.87; O 2.02 -0.51 1.74; O -2.44 0.83 -0.87; O -0.56 -1.29 -2.43; O -0.31 1.04 2.60; O 0.21 -3.18 0.16; O 2.45 -1.53 -1.46; O 0.38 2.76 -1.70; O 2.85 1.54 -0.47; O -2.73 -1.35 1.30; O 1.10 3.02 1.33"}, "cell's_gap_eV": {"r²SCAN": 1.02, "HSE06": 2.11, "DD-PBE0": 2.85, "HISS": 3.02, "HSE06, relaxed": 2.17}, "calculated_static_permittivity_in_the_correction": 13.6, "charges": [{"charge": "+1", "starting_structures": "25", "it_is": "a chloride ion", "its_anions": [{"atom": "Cl", "its_metals_(and_how_many_O_each_has)": "Zn at 2.28 Å (3 O), In at 2.78 Å (4 O), Zn at 2.81 Å (4 O)", "Bader_charge_e": -0.68}], "from_the_chosen_site_Å": 0.47, "film's_change": {"furthest_move": "In by 1.92 Å", "move_over_0.5_Å": "2 In, 3 Zn, 9 O and 1 Ga", "bonds_broken": "5 In–O, 1 Ga–O and 4 Zn–O", "bonds_made": "5 In–O and 6 Zn–O"}, "atoms_within_3.5_Å_xyz": "Cl 0.00 0.00 0.00; Zn 1.76 1.02 1.04; In -1.24 2.23 -1.10; Zn 1.95 -1.94 0.59; O -0.25 -1.58 -2.43; Zn -1.45 -0.17 2.53; O -2.80 0.94 -0.67; O 2.31 -0.58 1.99; O 0.00 0.87 3.06; In -2.93 -1.15 -0.45; O 0.49 2.48 -2.11; O -2.38 -1.57 1.66; Zn 1.61 -1.22 -2.78; O 2.75 -1.73 -1.15; O 0.60 -3.36 0.45", "its_own_atoms'_wavenumbers_cm⁻¹": [261, 156, 132], "formation_energy_eV": {"r²SCAN": 0.86, "HSE06": 1.19, "DD-PBE0": 1.5, "HISS": 1.6, "HSE06, relaxed": 1.25}, "of_which_the_images'_correction_in_r²SCAN_eV": 0.12, "to_add_for_a_free_energy_eV": {"against": "1 bar of Cl₂ and 0.2 bar of O₂"}}, {"charge": "−1", "starting_structures": "33, of which 33 shared their charge with a band, or had no bond to hold it", "no_form": "r²SCAN found none here, and the hybrids weren't tried."}], "levels_from_the_conduction_edge_eV": "None was found: in r²SCAN no form kept further electrons at the defect, so there it's probably a shallow donor.", "formation_energy_of_this_site's_bare_vacancy,_before_any_settling_elsewhere,_by_charge_eV": {"+2": {"r²SCAN": 2.5, "HSE06": 2.72, "DD-PBE0": 3.4, "HISS": 3.87, "HSE06, relaxed": 2.8}, "0": {"r²SCAN": 3.58, "HSE06": 3.37, "DD-PBE0": 3.4, "HISS": 3.78, "HSE06, relaxed": 3.36}}, "energy_of_filling_it_from_½Cl₂,_with_electrons_at_the_conduction_edge_eV": {"from charge 0 to +1": {"r²SCAN": -2.71, "HSE06": -2.18, "DD-PBE0": -1.9, "HISS": -2.19, "HSE06, relaxed": -2.11}, "from charge +2 to +1": {"r²SCAN": -1.63, "HSE06": -1.54, "DD-PBE0": -1.9, "HISS": -2.27, "HSE06, relaxed": -1.55}}, "if_it_parts_into_that_vacancy_and_a_distant_ion": {"added_ions_compared_in_this_cell": 1, "formation_energy_of_the_lowest_at_−1_eV": {"r²SCAN": -0.15, "HSE06": -0.06, "DD-PBE0": -0.41, "HISS": -0.65, "HSE06, relaxed": -0.09}, "its_sum_with_the_neutral_vacancy's_eV": {"r²SCAN": 3.43, "HSE06": 3.31, "DD-PBE0": 2.99, "HISS": 3.14, "HSE06, relaxed": 3.27}, "level_(+1/−1)_with_that_sum,_from_the_conduction_edge_eV": {"r²SCAN": 1.28, "HSE06": 1.06, "DD-PBE0": 0.75, "HISS": 0.77, "HSE06, relaxed": 1.01}, "note": "The bare vacancy is shallow in r²SCAN, so the band may take its electrons."}, "notes": ["At charge +1, this is the form into which it settled while its hops were searched, 0.23 eV under the first search's lowest in r²SCAN. ", "At charge +1, the film doesn't go back once the defect is undone, but in r²SCAN stays 0.89 eV over where it began."], "note_on_the_runs": "A run of rough relaxations has up to four, with the time of all and the steps of the longest.", "run_times": ["rough r²SCAN relaxations of a search, in our DFT code, 25 runs (162 atoms): 93 to 1,226 s each on 4 vCPUs (AMD EPYC, Intel Xeon).", "relaxations with a learned potential, and not DFT (162 atoms): 6 s on one shared H100.", "r²SCAN relaxation and single point, in our DFT code, 3 runs (162 atoms): 165 to 415 s each on 8 vCPUs (AMD EPYC, Intel Xeon).", "single points in HSE06, DD-PBE0, HISS, with the search for lower states, in our DFT code, 2 runs (162 atoms): 44 to 61 s each on one H100.", "HSE06 relaxation and single point, in our DFT code, 2 runs (162 atoms): 21 to 23 s each on one H100.", "r²SCAN force constants by finite differences, in our DFT code, 3 runs (162 atoms): 251 to 430 s each on 8 vCPUs (AMD EPYC, Intel Xeon).", "the molecule Cl₂ in each method, with its modes, in our DFT code (2 atoms): 152 s on 8 vCPUs (AMD EPYC).", "the molecule O₂ in each method, in our DFT code (2 atoms): 66 s on one H200.", "rough r²SCAN relaxations of a search, in our DFT code (162 atoms): 39 s on 8 vCPUs (AMD EPYC).", "r²SCAN relaxation and single point, in our DFT code (162 atoms): 11 s on one H100.", "single points in HSE06, DD-PBE0, HISS, with the search for lower states, in our DFT code (162 atoms): 40 s on one H200.", "HSE06 relaxation and single point, in our DFT code (162 atoms): 21 s on one H200.", "single points in r²SCAN, HSE06, DD-PBE0, HISS, with the search for lower states, in our DFT code (162 atoms): 117 s on one H200.", "single points in HSE06, with the search for lower states, in our DFT code (162 atoms): 35 s on one H200."]}